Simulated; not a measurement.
{"material": "amorphous Hf₀.₉P₀.₁O₂.₀₅ on monolayer MoS₂", "family": "amorphous insulators on monolayer channels", "design": {"channel": "MoS2", "host": "Hf", "guest": "P", "share": 0.1, "nitrogen": 0}, "what": "one periodic stack of amorphous Hf₀.₉P₀.₁O₂.₀₅ and monolayer MoS₂, with two interfaces", "formula": "Hf33Mo12H8O80P4S24", "method": "A stack is periodic, with one perfect trigonal prismatic sheet of 12 formula units between the two faces of a film of the insulator. The film was melted and quenched alone by the learned potential PET-MAD, with every mass set to 25 u, and four hydrogens on each face, which extra anions balance (two H₂O in an oxide). Restraints kept it within 21 Å, the anions apart, and each hydrogen on an anion near its face. That potential, with D3's dispersion, laid the sheet on the film and set the stack's height. Then r²SCAN+rVV10 relaxed its atoms for up to about eight steps at Γ, and r²SCAN at one other k-point lined up the sheet and the film's middle by the potentials at their atoms. The insulator's edges are medians over 6 cells of the glass alone, which PET-MAD quenched and r²SCAN relaxed. They are from PBE0 with 1/ε∞ of exact exchange, in one snapshot of PET-MAD's zero-point and 300 K vibrations. The sheet is cut from the 2H crystal, as r²SCAN+rVV10 relaxes that. Its edges are the free sheet's in HSE06, each moved as spin–orbit coupling moves r²SCAN's. The code is our DFT code, but for the crystal, the spin–orbit shifts and the glass's ε∞, which are VASP's.", "check_against_measurements": {"summary": "This method failed its check, against 20 barriers for holes by photoemission on MoS₂ and WS₂ of one or more layers. A change of insulator was 1.31 eV off (root mean square), where 0.5 was allowed and predicting no change gives 1.28. The values were 1.0 eV off, and the worst, one each of TiO₂ and ZnO, 2.5 eV. Three changes of channel on silica were 0.95 eV off, against 0.57. Six conduction edges by internal photoemission were from 0.4 eV too low to 1.4 eV too high. These figures are from before hydrogen was tethered to the anions in the melt. The channel's gap, which the barrier for electrons subtracts, is unchecked, as are the density, the permittivity and the bonds.", "properties": {}}, "caveats": ["The barriers rest on the dipoles of the film's faces, which the potential and the assumed amount of hydrogen set, and the standard errors leave that out. The potential feels no long-range field, and nothing keeps a film unpolarised. So a stack's barriers are for the film's middle, between faces whose own can differ by 2 eV. An insulator that is grown on a sheet may meet it quite differently, and its screening of the sheet's gap isn't included.", "A stack has a gap if r²SCAN gives it over 0.3 eV at its one k-point. The others are averaged in, and the mean is unsound if they are the majority.", "By our own rule, a cell is partly crystallised if its cations' strongest Bragg peak is over half a perfect crystal's. Glassy ones have 0.15 to 0.4 of it, and some lie between.", "The hybrid's gaps of these glasses can miss those of real films by about 2 eV either way. Silica's is 9.9 eV against a measured 8.9 (Afanas'ev and Stesmans, 2000).", "The quick quench leaves defects in some films, such as molecules of water, or silicon with under four anions."], "against_photoemission": "This very pair wasn't compared. In the check's HfO₂ on multilayer MoS₂, the barrier for holes is 0.19 eV above the median of 2 series of measurements (whose values span 0.2 eV). This design may miss by another amount.", "this_stack": {"electron_barrier_ev": 2.376, "hole_barrier_ev": 1.933, "r2scan_gap_at_one_k_point_ev": 2.119}, "mean_of_all_stacks": {"electron_barrier_ev": 2.424, "hole_barrier_ev": 1.885, "percent_with_a_gap": 100.0}, "partly_crystallised": false, "strongest_bragg_peak_of_the_cations": 0.389, "closest_pair_across_without_hydrogen": {"atoms": "S–O", "angstrom": 3.08}, "hydrogens_on_no_anion": 0, "oxygens_with_two_or_more_hydrogens": 1, "quench_ps": 14.1, "structure_from_learned_potential": {"lattice_angstrom": [[11.0, 0.0, 0.0], [-5.5, 9.526, 0.0], [0.0, 0.0, 24.895]], "sites_fractional": [["Mo", 0.1672, 0.6727, 0.072], ["S", 0.8358, 0.3399, 0.009], ["S", 0.8348, 0.3401, 0.1337], ["Mo", 0.3343, 0.0063, 0.0712], ["S", 0.002, 0.6732, 0.0087], ["S", 0.0002, 0.6731, 0.1339], ["Mo", 0.1674, 0.1727, 0.0711], ["S", 0.8354, 0.8401, 0.0084], ["S", 0.8353, 0.8401, 0.1334], ["Mo", 0.3347, 0.5066, 0.0715], ["S", 0.0016, 0.1733, 0.0088], ["S", 0.0012, 0.1725, 0.1337], ["Mo", 0.502, 0.8401, 0.0713], ["S", 0.1679, 0.5065, 0.0094], ["S", 0.1677, 0.5063, 0.1345], ["Mo", 0.5017, 0.3409, 0.0711], ["S", 0.168, 0.0064, 0.0087], ["S", 0.1676, 0.0063, 0.1335], ["Mo", 0.6693, 0.6741, 0.0707], ["S", 0.3344, 0.3402, 0.0088], ["S", 0.3334, 0.3394, 0.1335], ["Mo", 0.8354, 0.0063, 0.071], ["S", 0.5012, 0.6732, 0.0088], ["S", 0.5031, 0.6741, 0.1333], ["Mo", 0.6692, 0.1732, 0.0712], ["S", 0.3338, 0.8385, 0.0093], ["S", 0.3358, 0.8412, 0.1338], ["Mo", 0.8354, 0.5066, 0.0709], ["S", 0.502, 0.1744, 0.0094], ["S", 0.502, 0.1734, 0.1333], ["Mo", 0.0011, 0.8393, 0.0711], ["S", 0.6686, 0.507, 0.0085], ["S", 0.6704, 0.5089, 0.1328], ["Mo", 0.0012, 0.339, 0.0716], ["S", 0.6683, 0.0057, 0.0089], ["S", 0.6692, 0.0071, 0.1337], ["Hf", 0.0926, 0.5356, 0.6215], ["O", 0.2842, 0.4699, 0.7265], ["O", 0.4764, 0.8192, 0.4846], ["Hf", 0.4343, 0.5838, 0.6711], ["Hf", 0.4553, 0.4246, 0.3031], ["O", 0.0355, 0.2131, 0.7234], ["Hf", 0.6688, 0.699, 0.3997], ["O", 0.3615, 0.5334, 0.2534], ["P", 0.7988, 0.5155, 0.4326], ["P", 0.5283, 0.3665, 0.4825], ["O", 0.8953, 0.1052, 0.5848], ["Hf", 0.3351, 0.1929, 0.6222], ["O", 0.6425, 0.4981, 0.4434], ["O", 0.4885, 0.7576, 0.7287], ["O", 0.7524, 0.2208, 0.6439], ["O", 0.3058, 0.9024, 0.7141], ["Hf", 0.091, 0.7426, 0.744], ["O", 0.3656, 0.7497, 0.321], ["Hf", 0.3094, 0.8502, 0.6355], ["O", 0.1541, 0.0802, 0.3626], ["O", 0.7255, 0.2646, 0.3024], ["O", 0.1087, 0.938, 0.7643], ["O", 0.1834, 0.3813, 0.8228], ["O", 0.5191, 0.2413, 0.4544], ["Hf", 0.7404, 0.2957, 0.7204], ["O", 0.9925, 0.3881, 0.429], ["O", 0.518, 0.9544, 0.6564], ["Hf", 0.3655, 0.4218, 0.7939], ["O", 0.8766, 0.3236, 0.7872], ["Hf", 0.6083, 0.7413, 0.7851], ["O", 0.2363, 0.2999, 0.308], ["O", 0.513, 0.192, 0.6062], ["Hf", 0.9472, 0.2216, 0.6536], ["O", 0.8462, 0.4761, 0.483], ["O", 0.8865, 0.6086, 0.7414], ["O", 0.617, 0.9207, 0.8117], ["Hf", 0.0209, 0.1012, 0.523], ["O", 0.2446, 0.6979, 0.4278], ["O", 0.6374, 0.8879, 0.5627], ["O", 0.0968, 0.7055, 0.6649], ["O", 0.4418, 0.0861, 0.287], ["O", 0.8406, 0.0089, 0.6782], ["O", 0.9783, 0.4147, 0.6868], ["O", 0.1362, 0.7098, 0.5706], ["O", 0.7075, 0.2212, 0.5364], ["Hf", 0.2858, 0.4223, 0.5518], ["Hf", 0.9238, 0.3458, 0.347], ["P", 0.5608, 0.7677, 0.5188], ["O", 0.6466, 0.8754, 0.3912], ["O", 0.6861, 0.415, 0.6729], ["O", 0.384, 0.9615, 0.8055], ["Hf", 0.2577, 0.7739, 0.5029], ["Hf", 0.9035, 0.3133, 0.5005], ["O", 0.7932, 0.7961, 0.753], ["O", 0.2166, 0.3134, 0.4068], ["O", 0.1936, 0.7337, 0.2514], ["O", 0.6713, 0.7611, 0.4843], ["Hf", 0.8417, 0.0401, 0.407], ["P", 0.1558, 0.2182, 0.358], ["O", 0.2125, 0.9682, 0.6162], ["O", 0.1441, 0.6172, 0.7761], ["Hf", 0.4401, 0.7994, 0.3953], ["O", 0.399, 0.9223, 0.5598], ["Hf", 0.9644, 0.9943, 0.7404], ["O", 0.4707, 0.6314, 0.5488], ["O", 0.1485, 0.4968, 0.3537], ["O", 0.7171, 0.1028, 0.7399], ["O", 0.4722, 0.0075, 0.9026], ["O", 0.9365, 0.8968, 0.5597], ["O", 0.1326, 0.8334, 0.3503], ["O", 0.8603, 0.8682, 0.3803], ["O", 0.401, 0.3853, 0.4893], ["O", 0.3936, 0.4145, 0.6211], ["O", 0.9294, 0.4198, 0.5733], ["O", 0.7561, 0.1635, 0.3845], ["Hf", 0.3291, 0.0945, 0.7609], ["O", 0.789, 0.4281, 0.3837], ["Hf", 0.7263, 0.3857, 0.5925], ["O", 0.6091, 0.6037, 0.3311], ["O", 0.1315, 0.3743, 0.6141], ["O", 0.516, 0.3565, 0.2415], ["Hf", 0.7957, 0.1176, 0.8167], ["Hf", 0.7547, 0.6252, 0.6912], ["O", 0.8376, 0.6027, 0.6079], ["Hf", 0.51, 0.9527, 0.743], ["Hf", 0.0892, 0.4174, 0.7639], ["O", 0.491, 0.3072, 0.351], ["O", 0.9964, 0.1876, 0.3527], ["Hf", 0.5727, 0.1877, 0.3629], ["Hf", 0.0161, 0.7941, 0.5997], ["O", 0.1465, 0.8574, 0.4742], ["Hf", 0.2923, 0.8825, 0.306], ["O", 0.0146, 0.031, 0.451], ["O", 0.4999, 0.5875, 0.8347], ["O", 0.2117, 0.1968, 0.5624], ["O", 0.7555, 0.1528, 0.8908], ["Hf", 0.1967, 0.5654, 0.2781], ["O", 0.643, 0.704, 0.6441], ["Hf", 0.0503, 0.887, 0.409], ["O", 0.2809, 0.1715, 0.6968], ["O", 0.6024, 0.4058, 0.5372], ["O", 0.5551, 0.5519, 0.7314], ["Hf", 0.594, 0.0624, 0.5858], ["O", 0.998, 0.4169, 0.2731], ["O", 0.5353, 0.1726, 0.7376], ["O", 0.8472, 0.1101, 0.482], ["O", 0.4327, 0.6104, 0.4101], ["O", 0.9254, 0.8321, 0.6642], ["O", 0.0968, 0.3106, 0.5078], ["O", 0.4383, 0.9826, 0.3781], ["O", 0.3634, 0.2464, 0.8092], ["Hf", 0.7937, 0.8899, 0.615], ["O", 0.9214, 0.0441, 0.8104], ["Hf", 0.2126, 0.4923, 0.4311], ["O", 0.3085, 0.6575, 0.6362], ["O", 0.87, 0.672, 0.4201], ["O", 0.2261, 0.5635, 0.5134], ["H", 0.5083, 0.3771, 0.2046], ["H", 0.4534, 0.1583, 0.2616], ["H", 0.4338, 0.6144, 0.2347], ["H", 0.7213, 0.3141, 0.2712], ["H", 0.7996, 0.2322, 0.9145], ["H", 0.4473, 0.0696, 0.9205], ["H", 0.418, 0.9779, 0.8437], ["H", 0.5754, 0.0582, 0.9023]]}, "structure_after_r2scan": {"lattice_angstrom": [[11.0, 0.0, 0.0], [-5.5, 9.526, 0.0], [0.0, 0.0, 24.895]], "sites_fractional": [["Mo", 0.1772, 0.6988, 0.0799], ["S", 0.8454, 0.3651, 0.0161], ["S", 0.8427, 0.3646, 0.1418], ["Mo", 0.3435, 0.0311, 0.0784], ["S", 0.0117, 0.6985, 0.0163], ["S", 0.0096, 0.6982, 0.142], ["Mo", 0.1771, 0.1984, 0.0789], ["S", 0.8443, 0.8659, 0.016], ["S", 0.844, 0.8653, 0.1415], ["Mo", 0.3441, 0.5318, 0.0794], ["S", 0.0105, 0.1993, 0.0164], ["S", 0.0106, 0.1977, 0.1421], ["Mo", 0.5104, 0.8655, 0.0788], ["S", 0.1771, 0.5319, 0.0173], ["S", 0.1777, 0.5319, 0.1429], ["Mo", 0.5103, 0.3652, 0.0785], ["S", 0.1767, 0.0316, 0.016], ["S", 0.1774, 0.0314, 0.1416], ["Mo", 0.6776, 0.6995, 0.0785], ["S", 0.3434, 0.3656, 0.0161], ["S", 0.3434, 0.3643, 0.1415], ["Mo", 0.844, 0.032, 0.079], ["S", 0.5097, 0.6982, 0.0161], ["S", 0.5117, 0.6997, 0.1415], ["Mo", 0.6777, 0.1982, 0.0784], ["S", 0.3425, 0.8634, 0.0163], ["S", 0.345, 0.8667, 0.1418], ["Mo", 0.8446, 0.5318, 0.0786], ["S", 0.5105, 0.1989, 0.0159], ["S", 0.5105, 0.197, 0.1406], ["Mo", 0.0104, 0.8647, 0.0788], ["S", 0.6776, 0.5322, 0.0159], ["S", 0.6786, 0.5335, 0.1407], ["Mo", 0.0105, 0.3648, 0.0798], ["S", 0.6772, 0.031, 0.016], ["S", 0.6772, 0.0322, 0.1417], ["Hf", 0.0871, 0.5259, 0.6199], ["O", 0.281, 0.4601, 0.723], ["O", 0.4703, 0.8067, 0.4824], ["Hf", 0.4304, 0.5744, 0.6676], ["Hf", 0.4548, 0.4188, 0.3037], ["O", 0.0331, 0.2035, 0.7198], ["Hf", 0.6665, 0.6923, 0.3983], ["O", 0.3706, 0.5372, 0.2566], ["P", 0.7947, 0.5083, 0.4309], ["P", 0.524, 0.3571, 0.4809], ["O", 0.8854, 0.0941, 0.5822], ["Hf", 0.3297, 0.1828, 0.6191], ["O", 0.6379, 0.4887, 0.4417], ["O", 0.4876, 0.7496, 0.7249], ["O", 0.7474, 0.2134, 0.6412], ["O", 0.3035, 0.8919, 0.7123], ["Hf", 0.0883, 0.7325, 0.7416], ["O", 0.3641, 0.7456, 0.3176], ["Hf", 0.3064, 0.8406, 0.6333], ["O", 0.1495, 0.0727, 0.3597], ["O", 0.7207, 0.2654, 0.2999], ["O", 0.1057, 0.9277, 0.7614], ["O", 0.182, 0.3697, 0.8192], ["O", 0.5153, 0.2314, 0.4532], ["Hf", 0.7384, 0.2881, 0.7182], ["O", 0.9868, 0.3752, 0.4255], ["O", 0.5153, 0.947, 0.6539], ["Hf", 0.3641, 0.4114, 0.7896], ["O", 0.8758, 0.3131, 0.7852], ["Hf", 0.6046, 0.731, 0.7818], ["O", 0.2334, 0.2916, 0.3041], ["O", 0.5077, 0.1822, 0.6031], ["Hf", 0.941, 0.2109, 0.6509], ["O", 0.8444, 0.47, 0.481], ["O", 0.8836, 0.598, 0.7387], ["O", 0.615, 0.9115, 0.8083], ["Hf", 0.0124, 0.09, 0.5205], ["O", 0.242, 0.6926, 0.425], ["O", 0.6318, 0.876, 0.5604], ["O", 0.0934, 0.697, 0.6627], ["O", 0.4407, 0.0812, 0.2857], ["O", 0.8371, 0.9982, 0.6756], ["O", 0.9726, 0.4036, 0.6847], ["O", 0.1333, 0.7, 0.5687], ["O", 0.7043, 0.2133, 0.5339], ["Hf", 0.2776, 0.4102, 0.5491], ["Hf", 0.9186, 0.3377, 0.343], ["P", 0.5533, 0.755, 0.5171], ["O", 0.6436, 0.8682, 0.3906], ["O", 0.6805, 0.4048, 0.6711], ["O", 0.3826, 0.9529, 0.8041], ["Hf", 0.2532, 0.7648, 0.5008], ["Hf", 0.8996, 0.3053, 0.4978], ["O", 0.79, 0.7862, 0.75], ["O", 0.2115, 0.3078, 0.4027], ["O", 0.1866, 0.7263, 0.2501], ["O", 0.663, 0.7451, 0.4832], ["Hf", 0.8386, 0.0337, 0.4038], ["P", 0.1517, 0.2108, 0.3541], ["O", 0.2081, 0.9581, 0.614], ["O", 0.1421, 0.607, 0.7726], ["Hf", 0.4368, 0.7924, 0.3922], ["O", 0.3955, 0.9129, 0.5575], ["Hf", 0.962, 0.9845, 0.737], ["O", 0.4614, 0.6199, 0.5478], ["O", 0.141, 0.4956, 0.3505], ["O", 0.7167, 0.0953, 0.7367], ["O", 0.4797, 0.0311, 0.9039], ["O", 0.9309, 0.8869, 0.5569], ["O", 0.1306, 0.8262, 0.3493], ["O", 0.8571, 0.8612, 0.3777], ["O", 0.3956, 0.3743, 0.4872], ["O", 0.3867, 0.4028, 0.6183], ["O", 0.9263, 0.4115, 0.5709], ["O", 0.7519, 0.1548, 0.3797], ["Hf", 0.3262, 0.0842, 0.758], ["O", 0.7847, 0.4205, 0.3823], ["Hf", 0.7226, 0.3763, 0.5905], ["O", 0.6112, 0.5975, 0.3298], ["O", 0.1251, 0.3638, 0.6121], ["O", 0.5295, 0.3566, 0.2445], ["Hf", 0.7929, 0.1072, 0.8141], ["Hf", 0.7523, 0.6159, 0.6887], ["O", 0.8354, 0.5932, 0.6065], ["Hf", 0.5094, 0.945, 0.7402], ["Hf", 0.0874, 0.4068, 0.7611], ["O", 0.4824, 0.2976, 0.352], ["O", 0.9925, 0.1799, 0.3484], ["Hf", 0.568, 0.1806, 0.3612], ["Hf", 0.0133, 0.7855, 0.5963], ["O", 0.1382, 0.8463, 0.4733], ["Hf", 0.2888, 0.877, 0.3039], ["O", 0.0119, 0.0255, 0.448], ["O", 0.4947, 0.577, 0.8311], ["O", 0.2025, 0.1839, 0.5603], ["O", 0.7608, 0.1488, 0.8889], ["Hf", 0.1937, 0.5589, 0.2745], ["O", 0.6397, 0.6935, 0.6415], ["Hf", 0.046, 0.8798, 0.4071], ["O", 0.2774, 0.1611, 0.6943], ["O", 0.5988, 0.3982, 0.5354], ["O", 0.551, 0.5426, 0.7288], ["Hf", 0.5906, 0.0537, 0.5831], ["O", 0.9983, 0.4038, 0.2686], ["O", 0.5319, 0.1611, 0.7346], ["O", 0.8414, 0.101, 0.4788], ["O", 0.4269, 0.6014, 0.4054], ["O", 0.9227, 0.8235, 0.661], ["O", 0.0888, 0.2993, 0.5065], ["O", 0.4346, 0.9751, 0.3764], ["O", 0.3631, 0.2367, 0.8062], ["Hf", 0.7891, 0.8791, 0.6125], ["O", 0.9191, 0.0356, 0.8068], ["Hf", 0.2071, 0.4863, 0.4268], ["O", 0.3036, 0.6471, 0.6339], ["O", 0.8647, 0.6649, 0.4186], ["O", 0.2187, 0.5527, 0.5096], ["H", 0.555, 0.4027, 0.21], ["H", 0.4588, 0.1546, 0.2598], ["H", 0.4491, 0.6296, 0.2492], ["H", 0.7099, 0.3169, 0.2707], ["H", 0.8127, 0.23, 0.9112], ["H", 0.4633, 0.1067, 0.9131], ["H", 0.4172, 0.9737, 0.8416], ["H", 0.5826, 0.0734, 0.9032]]}, "definitions": "The barrier for holes is the channel's valence edge less the insulator's, and that for electrons is the insulator's conduction edge less the channel's. By our own rule, the glass's valence edge passes over one filled level for every 20 anions, which in oxides usually puts it 0.2 to 0.7 eV under the highest, and with nitrogen can put it further. Its conduction edge passes over up to as many empty levels that are spread over fewer than ten atoms.", "run_times": ["r²SCAN and HSE06 on the channel in our DFT code, 2 runs (3 to 12 atoms): 8 to 30 s each on 16 vCPUs (AMD EPYC, Intel Xeon).", "melt, quench and vibrations of the glass with PET-MAD, 6 runs (110 atoms): 2,249 to 2,726 s each on 4 vCPUs (AMD EPYC).", "r²SCAN relaxation of the glass in our DFT code, 6 runs (110 atoms): 255 to 842 s each on 16 vCPUs (AMD EPYC).", "levels of the glass in our DFT code, once with HSE06 and twice with dielectric-dependent PBE0, 6 runs (110 atoms): 584 to 987 s each on 16 vCPUs (AMD EPYC, Intel Xeon).", "melt and quench of the film with PET-MAD, 16 runs (125 atoms): 1,835 to 2,173 s each on 4 vCPUs (AMD EPYC).", "relaxation of the sheet on the film with PET-MAD and D3, 16 runs (161 atoms): 470 to 1,150 s each on 4 vCPUs (AMD EPYC).", "r²SCAN+rVV10 relaxation of the stack in our DFT code, 16 runs (161 atoms): 101 to 200 s each on 16 vCPUs (AMD EPYC, Intel Xeon)."]}